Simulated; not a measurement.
{"material": "Ni(001) on Pt₂Si(112) (ThH₂ structure)", "family": "metal films on ceramics with which they would react", "design": {"metal": "Ni(001)", "substrate": "Pt2Si(112)"}, "interface": "Ni(001) on Pt₂Si(112) (ThH₂ structure)", "metal_structure": "fcc", "model": "A clean film on a clean face, at 0 K. It is strained to a common cell with at least six of its atoms to a layer, and never to a smaller one or a multiple of that, even where the two lattices match, so it usually meets the face at many different sites. The work of adhesion is the work to part them, or twice the metal's surface energy if that is less. The contact angle follows from it by the Young–Dupré equation.", "method": "r²SCAN+rVV10 with PAW at 450 eV, in the DFT code. The learned potential PET-MAD searched for the face's reconstruction and the film's placing, and DFT relaxed the lowest that it found, with the ceramic's lower half held and the film's outer layers rigid. There is no dipole correction. Each material's crystal and surface energy, and an insulator's band edges, were calculated once beforehand, and aren't among this design's timed runs.", "check_against_measurements": {"summary": "This method failed its check. On 45 pairs that would react, changes in the work of adhesion were 1.3 J/m² from those of liquid drops, mostly read at second hand, where 0.45 was allowed and predicting none gives 0.94. Under half of the large changes had the right sign. The drops' works were divided by 0.78, for temperature. A real drop lies on the products of its reaction, while this film lies on the unreacted crystal. The angle was not scored, and the height and any barrier are unchecked.", "properties": {}}, "warnings": ["The pair was screened for reactions by a potential with no spin, which can miss this metal's."], "work_of_adhesion_J_per_m2": 3.78, "work_to_part_J_per_m2": 3.78, "work_to_part_before_sides_relax_J_per_m2": 4.15, "work_to_part_by_PET_MAD_J_per_m2": 3.39, "given_back_as_sides_relax_J_per_m2": {"film": 0.14, "ceramic": 0.24}, "contact_angle_degrees": 73, "metal_surface_energy_J_per_m2": 2.91, "ceramic_surface_energy_mean_of_both_faces_J_per_m2": 1.81, "first_layer_above_highest_ceramic_atom_angstrom": 1.8, "first_layer_to_nearest_ceramic_atom": {"Ni–Si": {"least_angstrom": 2.22, "mean_angstrom": 2.69, "film_atoms": 15, "film_atoms_near_the_least": 6, "near_means_within_angstrom": 0.35}, "Ni–Pt": {"least_angstrom": 2.41, "mean_angstrom": 2.57, "film_atoms": 15, "film_atoms_near_the_least": 15, "near_means_within_angstrom": 0.35}}, "in_the_top_angstrom_of_a_cell_of_the_bare_face": "1 Si and 2 Pt", "area_angstrom2": 90.5, "film_principal_strains": [0.0152, -0.0106], "angle_as_laid_between_film_shortest_in_plane_bond_and_face_shortest_repeat_degrees": 27.2, "k_mesh": [5, 2, 1], "crystals": ["Pt₂Si is indexed in I4/mmm, with a = 3.935 Å, c = 5.933 Å, as DFT relaxed it. It started from the Crystallography Open Database's entry 1539010, which PET-MAD relaxed first."], "structure_relaxed_by_PET_MAD": {"cell_angstrom": [[-5.564, 0.0, 0.0], [0.0, -16.268, 0.0], [0.0, 0.0, 26.379]], "elements": ["Si", "Si", "Si", "Si", "Pt", "Pt", "Pt", "Pt", "Pt", "Pt", "Pt", "Pt", "Si", "Si", "Si", "Si", "Pt", "Pt", "Pt", "Pt", "Pt", "Pt", "Pt", "Pt", "Si", "Si", "Si", "Si", "Pt", "Pt", "Pt", "Pt", "Pt", "Pt", "Pt", "Pt", "Pt", "Pt", "Pt", "Pt", "Pt", "Pt", "Pt", "Pt", "Si", "Si", "Si", "Si", "Pt", "Pt", "Pt", "Pt", "Pt", "Pt", "Pt", "Pt", "Si", "Si", "Si", "Si", "Ni", "Ni", "Ni", "Ni", "Ni", "Ni", "Ni", "Ni", "Ni", "Ni", "Ni", "Ni", "Ni", "Ni", "Ni", "Ni", "Ni", "Ni", "Ni", "Ni", "Ni", "Ni", "Ni", "Ni", "Ni", "Ni", "Ni", "Ni", "Ni", "Ni", "Ni", "Ni", "Ni", "Ni", "Ni", "Ni", "Ni", "Ni", "Ni", "Ni", "Ni", "Ni", "Ni", "Ni", "Ni", "Ni", "Ni", "Ni", "Ni", "Ni", "Ni", "Ni", "Ni", "Ni", "Ni", "Ni", "Ni", "Ni", "Ni", "Ni"], "positions_angstrom": [[-2.785, -9.779, 5.5], [-2.785, -5.712, 5.5], [-2.785, -1.645, 5.5], [-2.785, -13.846, 5.5], [-4.129, -11.812, 5.642], [-4.129, -7.745, 5.642], [-4.129, -3.678, 5.642], [-4.129, -15.879, 5.642], [-1.443, -11.812, 5.645], [-1.443, -7.745, 5.645], [-1.443, -3.678, 5.645], [-1.443, -15.879, 5.645], [-0.001, -11.811, 7.542], [-0.001, -7.744, 7.542], [-0.001, -3.677, 7.542], [-0.001, -15.878, 7.542], [-1.387, -9.778, 7.583], [-1.387, -5.711, 7.583], [-1.387, -1.644, 7.583], [-1.387, -13.844, 7.583], [-4.179, -9.777, 7.583], [-4.179, -5.71, 7.583], [-4.179, -1.644, 7.583], [-4.179, -13.844, 7.583], [-2.782, -9.777, 9.574], [-2.782, -5.71, 9.574], [-2.782, -1.643, 9.574], [-2.782, -13.844, 9.574], [-4.173, -11.81, 9.574], [-4.173, -7.743, 9.574], [-4.173, -3.676, 9.574], [-4.173, -15.877, 9.574], [-1.391, -11.81, 9.574], [-1.391, -7.743, 9.574], [-1.391, -3.676, 9.574], [-1.391, -15.877, 9.574], [-1.387, -9.766, 11.678], [-1.349, -5.722, 11.539], [-1.434, -1.619, 11.595], [-1.42, -13.843, 11.579], [-4.146, -9.78, 11.57], [-4.135, -5.736, 11.594], [-4.217, -1.634, 11.54], [-4.18, -13.851, 11.669], [0.004, -11.805, 11.63], [0.063, -7.774, 11.658], [-0.002, -3.676, 11.561], [-0.056, -15.849, 11.655], [-4.163, -11.64, 13.619], [-3.91, -7.821, 13.57], [-4.203, -3.645, 13.514], [-4.387, -16.098, 13.665], [-1.342, -11.982, 13.633], [-1.144, -7.503, 13.675], [-1.373, -3.709, 13.511], [-1.622, -15.813, 13.575], [-2.408, -9.803, 13.915], [-2.764, -5.633, 13.665], [-2.805, -1.719, 13.675], [-3.09, -13.815, 13.88], [-7.238, -3.004, 15.801], [-4.875, -2.067, 15.519], [-8.273, -0.847, 15.691], [-6.203, -5.26, 15.509], [-9.393, -4.323, 15.801], [-7.266, -8.663, 15.774], [-5.105, -7.456, 15.741], [-8.37, -6.488, 15.688], [-6.1, -10.707, 15.654], [-9.515, -9.636, 15.56], [-7.131, -13.967, 15.553], [-4.985, -12.886, 15.651], [-8.324, -11.8, 15.768], [-5.974, -16.139, 15.744], [-9.377, -14.932, 15.762], [-8.892, -2.562, 17.424], [-6.608, -1.464, 17.426], [-4.394, -0.412, 17.418], [-7.747, -4.769, 17.422], [-5.538, -3.666, 17.368], [-8.927, -8.046, 17.425], [-6.682, -6.915, 17.419], [-4.467, -5.865, 17.426], [-7.782, -10.199, 17.455], [-5.558, -9.11, 17.422], [-8.864, -13.401, 17.453], [-6.639, -12.355, 17.404], [-4.442, -11.245, 17.405], [-7.717, -15.549, 17.424], [-5.52, -14.487, 17.42], [-7.208, -3.123, 19.146], [-4.982, -2.039, 19.146], [-8.32, -0.954, 19.146], [-6.095, -5.292, 19.146], [-9.433, -4.208, 19.146], [-7.208, -8.546, 19.146], [-4.982, -7.462, 19.146], [-8.32, -6.377, 19.146], [-6.095, -10.715, 19.146], [-9.433, -9.631, 19.146], [-7.208, -13.969, 19.146], [-4.982, -12.884, 19.146], [-8.32, -11.8, 19.146], [-6.095, -16.138, 19.146], [-9.433, -15.053, 19.146], [-8.877, -2.581, 20.879], [-6.651, -1.497, 20.879], [-4.426, -0.412, 20.879], [-7.764, -4.75, 20.879], [-5.538, -3.666, 20.879], [-8.877, -8.004, 20.879], [-6.651, -6.919, 20.879], [-4.426, -5.835, 20.879], [-7.764, -10.173, 20.879], [-5.538, -9.088, 20.879], [-8.877, -13.426, 20.879], [-6.651, -12.342, 20.879], [-4.426, -11.257, 20.879], [-7.764, -15.596, 20.879], [-5.538, -14.511, 20.879]]}, "structure_relaxed_by_DFT": {"cell_angstrom": [[-5.564, 0.0, 0.0], [0.0, -16.268, 0.0], [0.0, 0.0, 26.379]], "elements": ["Si", "Si", "Si", "Si", "Pt", "Pt", "Pt", "Pt", "Pt", "Pt", "Pt", "Pt", "Si", "Si", "Si", "Si", "Pt", "Pt", "Pt", "Pt", "Pt", "Pt", "Pt", "Pt", "Si", "Si", "Si", "Si", "Pt", "Pt", "Pt", "Pt", "Pt", "Pt", "Pt", "Pt", "Pt", "Pt", "Pt", "Pt", "Pt", "Pt", "Pt", "Pt", "Si", "Si", "Si", "Si", "Pt", "Pt", "Pt", "Pt", "Pt", "Pt", "Pt", "Pt", "Si", "Si", "Si", "Si", "Ni", "Ni", "Ni", "Ni", "Ni", "Ni", "Ni", "Ni", "Ni", "Ni", "Ni", "Ni", "Ni", "Ni", "Ni", "Ni", "Ni", "Ni", "Ni", "Ni", "Ni", "Ni", "Ni", "Ni", "Ni", "Ni", "Ni", "Ni", "Ni", "Ni", "Ni", "Ni", "Ni", "Ni", "Ni", "Ni", "Ni", "Ni", "Ni", "Ni", "Ni", "Ni", "Ni", "Ni", "Ni", "Ni", "Ni", "Ni", "Ni", "Ni", "Ni", "Ni", "Ni", "Ni", "Ni", "Ni", "Ni", "Ni", "Ni", "Ni"], "positions_angstrom": [[-2.785, -9.779, 5.5], [-2.785, -5.712, 5.5], [-2.785, -1.645, 5.5], [-2.785, -13.846, 5.5], [-4.129, -11.812, 5.642], [-4.129, -7.745, 5.642], [-4.129, -3.678, 5.642], [-4.129, -15.879, 5.642], [-1.443, -11.812, 5.645], [-1.443, -7.745, 5.645], [-1.443, -3.678, 5.645], [-1.443, -15.879, 5.645], [-0.001, -11.811, 7.542], [-0.001, -7.744, 7.542], [-0.001, -3.677, 7.542], [-0.001, -15.878, 7.542], [-1.387, -9.778, 7.583], [-1.387, -5.711, 7.583], [-1.387, -1.644, 7.583], [-1.387, -13.844, 7.583], [-4.179, -9.777, 7.583], [-4.179, -5.71, 7.583], [-4.179, -1.644, 7.583], [-4.179, -13.844, 7.583], [-2.782, -9.777, 9.574], [-2.782, -5.71, 9.574], [-2.782, -1.643, 9.574], [-2.782, -13.844, 9.574], [-4.173, -11.81, 9.574], [-4.173, -7.743, 9.574], [-4.173, -3.676, 9.574], [-4.173, -15.877, 9.574], [-1.391, -11.81, 9.574], [-1.391, -7.743, 9.574], [-1.391, -3.676, 9.574], [-1.391, -15.877, 9.574], [-1.37, -9.769, 11.654], [-1.351, -5.722, 11.525], [-1.432, -1.613, 11.582], [-1.428, -13.845, 11.568], [-4.13, -9.772, 11.566], [-4.14, -5.737, 11.577], [-4.219, -1.63, 11.526], [-4.188, -13.85, 11.657], [0.007, -11.808, 11.602], [0.065, -7.777, 11.638], [-0.006, -3.675, 11.531], [-0.065, -15.844, 11.638], [-4.172, -11.613, 13.603], [-3.892, -7.827, 13.542], [-4.206, -3.634, 13.48], [-4.4, -16.123, 13.649], [-1.359, -11.992, 13.602], [-1.144, -7.479, 13.656], [-1.383, -3.721, 13.478], [-1.655, -15.793, 13.549], [-2.402, -9.809, 13.857], [-2.786, -5.628, 13.627], [-2.795, -1.725, 13.633], [-3.123, -13.796, 13.847], [-7.235, -3.021, 15.771], [-4.884, -2.045, 15.482], [-8.267, -0.868, 15.677], [-6.183, -5.28, 15.48], [-9.386, -4.306, 15.768], [-7.265, -8.658, 15.742], [-5.092, -7.483, 15.704], [-8.371, -6.471, 15.677], [-6.105, -10.712, 15.635], [-9.506, -9.641, 15.547], [-7.143, -13.96, 15.543], [-4.976, -12.894, 15.637], [-8.325, -11.8, 15.748], [-5.991, -16.117, 15.704], [-9.378, -14.948, 15.736], [-8.878, -2.56, 17.393], [-6.606, -1.467, 17.389], [-4.403, -0.42, 17.386], [-7.755, -4.771, 17.393], [-5.534, -3.665, 17.328], [-8.931, -8.051, 17.389], [-6.672, -6.912, 17.387], [-4.468, -5.862, 17.385], [-7.771, -10.201, 17.422], [-5.563, -9.106, 17.397], [-8.874, -13.401, 17.42], [-6.638, -12.362, 17.374], [-4.442, -11.239, 17.376], [-7.712, -15.548, 17.388], [-5.515, -14.496, 17.396], [-7.207, -3.123, 19.132], [-4.982, -2.039, 19.132], [-8.32, -0.954, 19.132], [-6.094, -5.292, 19.132], [-9.433, -4.208, 19.132], [-7.207, -8.546, 19.132], [-4.982, -7.462, 19.132], [-8.32, -6.377, 19.132], [-6.094, -10.715, 19.132], [-9.433, -9.631, 19.132], [-7.207, -13.969, 19.132], [-4.982, -12.884, 19.132], [-8.32, -11.8, 19.132], [-6.094, -16.138, 19.132], [-9.433, -15.053, 19.132], [-8.877, -2.581, 20.865], [-6.651, -1.497, 20.865], [-4.425, -0.412, 20.865], [-7.764, -4.75, 20.865], [-5.538, -3.666, 20.865], [-8.877, -8.004, 20.865], [-6.651, -6.919, 20.865], [-4.425, -5.835, 20.865], [-7.764, -10.173, 20.865], [-5.538, -9.088, 20.865], [-8.877, -13.426, 20.865], [-6.651, -12.342, 20.865], [-4.425, -11.257, 20.865], [-7.764, -15.596, 20.865], [-5.538, -14.511, 20.865]]}, "notes_on_the_results": {"warnings": ["The ceramic's top, from which the height is taken, is at its highest Si, and 0.20 Å above the bare face's. Of the atoms in its outer 1 Å, 2 of 4 Si have risen by 0.19 to 0.22 Å and 2 of 8 Pt have risen by 0.14 Å. The rest have kept their heights within 0.1 Å.", "The ceramic itself would cleave for less than the work of adhesion, at 3.62 J/m².", "By PET-MAD's energies of known phases, these two would react, by 0.05 eV an atom. This is their contact before any new phase has grown."]}, "run_times": ["search of a film's placings with PET-MAD (120 atoms): 90 s on 16 vCPUs (AMD EPYC).", "r²SCAN+rVV10 relaxation of a slab (120 atoms): 558 s on 60 vCPUs (AMD EPYC).", "r²SCAN+rVV10 relaxation of a slab, 4 runs (60 atoms): 40 to 2,138 s each on 16 vCPUs (AMD EPYC, Intel Xeon)."]}